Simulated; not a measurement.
{"title": "A matched pair for the selective deposition of Ru: Ru(chd)(CO)₃, with no inhibitor, on oxidised Mo and on SiO₂", "precursor": "Ru(chd)(CO)₃ [tricarbonyl(1,3-cyclohexadiene)ruthenium]", "co-reactant": "H₂ [hydrogen]", "series": ["Selective deposition: Ru(chd)(CO)₃ [tricarbonyl(1,3-cyclohexadiene)ruthenium], with no inhibitor, on two surfaces. The first is each member in turn, and the second is amorphous SiO₂ with 4.1 OH per nm²", "Selective deposition: each precursor, with no inhibitor, on two surfaces. The first is amorphous MoO₃ with 4.1 OH per nm² (a model of molybdenum's native oxide), and the second is amorphous SiO₂ with 4.1 OH per nm²"], "method": "Plane-wave PAW DFT, on periodic slabs. Learned potentials quenched any glass and proposed the poses and paths, and r²SCAN+rVV10 refined the lowest, so it gives the structures, bond lengths and charges. The other functionals' energies are single points on those structures, with hybrids only where the slab has a gap. A lower pose or path may exist, and only a few sorts of first reaction were searched.", "known_errors": "Such calculations failed our test of whether they predict a measured selectivity. A kinetic rule, which we fixed beforehand, turned their energies into a call of growth on one surface, on the other, or with no selectivity. It was right for 22 of 50 published cases (44%), where always saying “no selectivity” is right for 25. Of the 25 selective cases it got 6 and had 3 backwards, and it called 9 of the other 25 selective. Where all the functionals agreed it was right for 19 of 38. On 24 further cases it got 11, as does that same guess. This tests the slabs, the energies and that rule together, and says nothing of any one energy's accuracy. The simpler comparisons of rates that are given here weren't tested themselves, and neither they nor the methods' agreement should be read as a forecast of whether or where a film grows. Each surface is one small, ideal patch, which is taken to stay as it is. A rate is that of the most reactive site that was found, however scarce, so a face with few such sites can seem as reactive as one with many. Steps, grain boundaries, dirt, later reactions, the precursor's decomposition in the gas and the growth of nuclei are left out, so a ratio of first steps' rates isn't a film's selectivity. This method's transition states missed our check against measurements: r²SCAN+rVV10 put 18 of 19, mostly of small molecules on silicon and metals, lower against the gas than experiments do, and was off by 0.38 eV on average (76% of their mean size, or 3.7 decades in a rate at 250 °C), and rev-vdW-DF2 by 0.30 eV (59%). A second check judged r²SCAN+rVV10's mean errors by pass marks that we fixed beforehand. Its measurements are mostly of small molecules, and its desorptions mostly of weakly bound ones, near 200 K. The 55 free-energy barriers to desorption from metals were 22% off, mostly too high, which passes, but is no better than guessing one value for all (rev-vdW-DF2 was 30% off, mostly too low, and misses). Without Au and Ag r²SCAN+rVV10's error is 32%, which would miss. The 31 on bare oxides and graphite were 18% off, which passes (rev-vdW-DF2 was 29% off, and misses). The 20 prefactors of desorption were 1.5 decades off, mostly too high, which only just passes, but is no better than guessing one value for all. The 16 free-energy barriers to a first reaction on metals were 26% off, mostly too low, which misses (rev-vdW-DF2 was 26% off, mostly too low, and misses). The 14 free-energy barriers to a layer's decomposition on metals were 51% off, mostly too high, which misses, and is no better than guessing one value for all (rev-vdW-DF2 was 50% off, and misses). The worst was four times too high, in a perfect layer that left its fragments no free site, and 3 more layers gave no value. The 10 chances that a precursor reacts at a collision were 4.2 decades off, too high in 8, which misses, and is no better than guessing one value for all (rev-vdW-DF2 was 4.0 decades off, too high in 8, and misses). About half of those references are our estimates from the dose that saturates a face, whereas the calculation is for its best site. The 12 chances that H₂ or CH₄ reacts at a collision with a metal were 1.6 decades off, too high in 12, which passes (rev-vdW-DF2 was 1.0 decades off, too high in 10, and passes). The 43 full layers' densities were 27% off, which misses. On metals the outcome was right for 42 of 43 molecules that react on heating, and 18 of 27 that leave whole, which misses. Another 5 of its slowest cases hadn't ended. No rate was checked for a precursor of Mo, Ru or Hf, on a native oxide, or for any precursor on a layer. The SiO₂ slab isn't in its lowest form. The values here count from the slab as it was prepared, unless they say otherwise.", "definitions": "Energies are electronic ones, in eV, with no zero-point term. A binding energy, a top and a reaction energy count from the surface and the molecule apart, and are negative where they lie lower. A reaction's top is its highest saddle, or what stands in for one, and its products may lie higher still. Its barrier is that top above the whole molecule's bound state, as it's given. No barrier was searched between that state and the gas or a path's start, so the desorption barrier is taken as the binding's size. A reaction's values are those of the site where its path was followed, and its product may lie lower at another. A table of the fastest reaction's rates takes each method's own fastest at each temperature. A star marks what is bound to the surface, and ·H a molecule or ligand that has taken up a hydrogen.", "rates": {"about": "Rates are by transition-state theory, from each named method's energies on r²SCAN+rVV10's structures, with a value for each temperature. The spread is the range of the methods' logarithms. rev-vdW-DF2 and optB88-vdW are close kin, so their agreement shows little. Gases are ideal, with their translation, rigid rotation, symmetry number and spin. Calculated vibrations are r²SCAN+rVV10's harmonic ones, of the whole molecule and of the surface's light atoms that it engages. A small imaginary one counts as real, and any under 50 cm⁻¹ is raised to that. Estimated vibrations come from a rule of ours, which turns a gas's rigid motions into soft vibrations and is fitted to calculated ones, so their prefactors are only typical ones. On 919 calculated states, most of them outside that fit, it misses the free energy's thermal part by 12% on average (about 13-fold in a rate at 280 °C), and by far more with bulky ligands, so it's shifted to match a like calculated state where there is one. Where H₂ meets a precursor's fragment, the estimate for a top or an added product is instead the median of the like calculated ones, which misses those by 7% on average. Every site is taken to cover 0.2 nm², to match the calculated one, to ignore its neighbours and to trap each molecule that strikes it while it's empty. Desorption follows from that by detailed balance. “At once” marks a constant over kT/h, about 10¹³ s⁻¹, where this theory fails and no spread is given. A reaction's rate is how fast an unreacted site is converted for good, if that were its only reaction. A product can fall back until its by-product leaves, or until a further step uses it up, which is assumed to take a second. Only the time that a site spends unreacted is counted, so a rate can exceed that step's. The rate includes the wait for a molecule, so it can't exceed the collisions, and methods that all reach that limit may still differ on the barrier. Tunnelling, other conformers and a weakly bound molecule's free gliding are left out, so the spread isn't the whole error. These are single steps on an ideal face, and not rates of growth.", "celsius": [150, 250, 350], "pressures_Pa": {"precursor": 10, "co-reactant": 100}}, "surfaces": {"oxidised Mo": {"is": "amorphous MoO₃ with 4.1 OH per nm² (a model of molybdenum's native oxide)", "note": "This is one patch of 1.5 nm² of one glass, whose sites differ from each other and from other patches'. It has a hollow about 5 Å deep. All of its Mo is Mo(VI), where a real native oxide has lower oxides and the metal beneath it, which can take or give electrons.", "slab's_band_edges_from_the_vacuum_eV": {"r²SCAN+rVV10": {"highest_filled": -8.36, "lowest_empty": -6.07}, "HSE06-D3(BJ)": {"highest_filled": -9.15, "lowest_empty": -5.84}}}, "SiO₂": {"is": "amorphous SiO₂ with 4.1 OH per nm²", "note": "This is one patch of 1.5 nm² of one glass, whose sites differ from each other and from other patches'. It has strained small rings, and hollows about 5 Å deep.", "slab's_band_edges_from_the_vacuum_eV": {"r²SCAN+rVV10": {"highest_filled": -8.15, "lowest_empty": -1.93}, "HSE06-D3(BJ)": {"highest_filled": -9.09, "lowest_empty": -1.75}}}}, "precursor_on_the_clean_surfaces": {"oxidised Mo": {"cell": "1.46 nm², 105 atoms before the gas, 1×1 k-points and 540 eV", "doubts": ["Some of these results are doubtful; see the notes after them."], "whole_molecule": {"held_by": "1 bond between its Ru and the face's O", "shortest_distances_Å": {"its Ru to the face's O": 2.06}, "its_most_stretched_bond": "Ru–C, by 18%", "bader_charge_of_the_bound_molecule_e": 1.58, "binding_energy_eV": {"r²SCAN+rVV10": -1.12, "rev-vdW-DF2": -0.78, "optB88-vdW": -1.24, "HSE06-D3(BJ)": -1.06, "spread": "0.46 eV (41%)"}, "vibrations": "calculated", "desorption": {"log10_prefactor_per_second_at_250_C": 17.8, "log10_rate_constant_per_second": {"r²SCAN+rVV10": [6.1, 8.4, 9.9], "rev-vdW-DF2": [10.1, 11.6, 12.6], "optB88-vdW": [4.7, 7.3, 8.9], "HSE06-D3(BJ)": [6.8, 8.9, 10.3], "spread": [5.4, 4.3, 3.7]}}}, "fastest_reaction_by_r²SCAN+rVV10_at_250_C": {"equation": "Ru(chd)(CO)₃ → Ru(chd)(CO)₂* + CO", "doubts": ["Some of these results are doubtful; see the notes after them."], "sort": "loss of its CO to the gas", "lengths_at_its_top_Å": {"Ru–C, parting": 3.07, "Ru–O, forming": 2.08}, "barrier_eV": {"r²SCAN+rVV10": 1.18, "rev-vdW-DF2": 0.95, "optB88-vdW": 0.95, "HSE06-D3(BJ)": 1.27, "spread": "0.32 eV (27%)"}, "top_eV": {"r²SCAN+rVV10": 0.06, "rev-vdW-DF2": 0.17, "optB88-vdW": -0.28, "HSE06-D3(BJ)": 0.21, "spread": "0.49 eV"}, "reaction_energy_with_the_by_product_in_the_gas_eV": {"r²SCAN+rVV10": 0.09, "rev-vdW-DF2": 0.07, "optB88-vdW": -0.27, "HSE06-D3(BJ)": 0.23, "spread": "0.50 eV"}, "vibrations": "calculated and estimated", "log10_prefactor_per_second_at_250_C": 12.3, "notes_on_the_results": {"doubts": ["A constrained structure stands in for its transition state, so its rate is rough."]}}, "log10_rate_of_the_fastest_reaction_per_site_per_second": {"r²SCAN+rVV10": [-1.4, -2.7, -2.5], "rev-vdW-DF2": [-4.2, -3.7, -3.4], "optB88-vdW": [1.1, 0.6, 0.3], "HSE06-D3(BJ)": [-1.2, -3.8, -3.7], "spread": [5.3, 4.4, 4.0]}, "other_reactions": [{"equation": "O–H* + Ru(chd)(CO)₃ → O–Ru(CO)₃(chd·H)*", "r²SCAN+rVV10": {"reaction_energy_eV": -1.13}, "notes_on_the_results": {"doubts": ["At 250 °C its product mostly falls back."]}}, {"equation": "Ru(chd)(CO)₃ → C₉H₇O₃Ru* + H*, by C–H scission", "r²SCAN+rVV10": {"reaction_energy_eV": -0.69}, "notes_on_the_results": {"doubts": ["No path was found."]}}], "notes_on_the_results": {"doubts": ["D3's coefficients for Mo switch near these structures, by a step of about 0.18 eV for each such atom, so HSE06-D3(BJ)'s values are less sure."]}}, "SiO₂": {"cell": "1.45 nm², 101 atoms before the gas, 1×1 k-points and 540 eV", "whole_molecule": {"held_by": "2 hydrogen bonds between its O and the face's H", "shortest_distances_Å": {"its O to the face's H": 1.79}, "bader_charge_of_the_bound_molecule_e": 0.03, "binding_energy_eV": {"r²SCAN+rVV10": -0.96, "rev-vdW-DF2": -0.81, "optB88-vdW": -1.17, "HSE06-D3(BJ)": -1.04, "ωB97M-V": -0.96, "spread": "0.36 eV (37%)"}, "vibrations": "calculated", "desorption": {"log10_prefactor_per_second_at_250_C": 19.0, "log10_rate_constant_per_second": {"r²SCAN+rVV10": [8.9, 10.8, 12.1], "rev-vdW-DF2": [10.7, 12.3, "at once"], "optB88-vdW": [6.4, 8.8, 10.4], "HSE06-D3(BJ)": [7.9, 10.1, 11.5], "ωB97M-V": [8.9, 10.8, 12.1], "spread": [4.3, 3.5, null]}}}, "fastest_reaction_by_r²SCAN+rVV10_at_250_C": {"equation": "Ru(chd)(CO)₃ → Ru(chd)(CO)₂* + CO", "doubts": ["Some of these results are doubtful; see the notes after them."], "sort": "loss of its CO to the gas", "lengths_at_its_top_Å": {"Ru–C, parting": 3.04, "Ru–O, forming": 2.7}, "barrier_eV": {"r²SCAN+rVV10": 1.84, "rev-vdW-DF2": 1.8, "optB88-vdW": 1.75, "HSE06-D3(BJ)": 1.83, "ωB97M-V": 1.55, "spread": "0.29 eV (16%)"}, "top_eV": {"r²SCAN+rVV10": 0.87, "rev-vdW-DF2": 0.99, "optB88-vdW": 0.58, "HSE06-D3(BJ)": 0.79, "ωB97M-V": 0.59, "spread": "0.41 eV (47%)"}, "reaction_energy_with_the_by_product_in_the_gas_eV": {"r²SCAN+rVV10": 0.91, "rev-vdW-DF2": 0.96, "optB88-vdW": 0.65, "HSE06-D3(BJ)": 0.76, "ωB97M-V": 0.55, "spread": "0.41 eV (45%)"}, "the_same_with_the_product_settled_to_a_lower_form_which_the_rates_do_not_use_eV": {"r²SCAN+rVV10": 0.72, "rev-vdW-DF2": 0.78, "optB88-vdW": 0.41, "HSE06-D3(BJ)": 0.58, "ωB97M-V": 0.39, "spread": "0.39 eV (54%)"}, "desorption_barrier_of_the_by_product_eV": {"r²SCAN+rVV10": 0.13, "rev-vdW-DF2": 0.11, "optB88-vdW": 0.16, "HSE06-D3(BJ)": 0.14, "ωB97M-V": 0.12, "spread": "0.05 eV (38%)"}, "vibrations": "calculated and estimated", "log10_prefactor_per_second_at_250_C": 14.9, "notes_on_the_results": {"doubts": ["Another proposed path, which might be lower, came to nothing in DFT."]}}, "log10_rate_of_the_fastest_reaction_per_site_per_second": {"r²SCAN+rVV10": [-8.2, -9.3, -7.9], "rev-vdW-DF2": [-10.3, -10.4, -8.8], "optB88-vdW": [-5.8, -6.6, -5.6], "HSE06-D3(BJ)": [-9.1, -8.5, -7.2], "ωB97M-V": [-7.9, -6.6, -5.6], "spread": [4.5, 3.8, 3.2]}, "other_reactions": [{"equation": "O–H* + Ru(chd)(CO)₃ → O–Ru(CO)₃(chd·H)*", "doubts": ["Its top is the highest structure on the lowest way through all that DFT's search calculated, and may be no true saddle."], "r²SCAN+rVV10": {"top_eV": -0.08, "reaction_energy_eV": -0.69}, "notes_on_the_results": {"doubts": ["At 250 °C its product mostly falls back."]}}]}}, "co_reactant_on_the_clean_surface": {"oxidised Mo": {"cell": "1.46 nm², 105 atoms before the gas, 1×1 k-points and 540 eV", "doubts": ["Some of these results are doubtful; see the notes after them."], "whole_molecule": {"held_by": "no bond or hydrogen bond, going by distances", "shortest_distances_Å": {"its H to the face's H": 2.06}, "bader_charge_of_the_bound_molecule_e": 0.01, "binding_energy_eV": {"r²SCAN+rVV10": -0.12, "rev-vdW-DF2": -0.12, "optB88-vdW": -0.14, "HSE06-D3(BJ)": -0.16, "ωB97M-V": -0.12, "spread": "0.04 eV (33%)"}, "vibrations": "calculated", "desorption": {"log10_rate_constant_per_second": {"r²SCAN+rVV10": ["at once", "at once", "at once"], "rev-vdW-DF2": ["at once", "at once", "at once"], "optB88-vdW": [12.8, 12.9, 13.0], "HSE06-D3(BJ)": [12.6, 12.7, 12.8], "ωB97M-V": ["at once", "at once", 13.1]}}}, "fastest_reaction_by_r²SCAN+rVV10_at_250_C": {"equation": "OH* + H₂ → H* + H₂O", "doubts": ["Its top is the highest structure on the lowest way through all that DFT's search calculated, and may be no true saddle.", "Some of these results are doubtful; see the notes after them."], "sort": "condensation of its H–H with the face's O–H group", "lengths_at_its_top_Å": {"H–H, parting": 1.04, "H–O, forming": 1.22, "Mo–H, forming": 2.0}, "barrier_eV": {"r²SCAN+rVV10": 1.15, "rev-vdW-DF2": 1.14, "optB88-vdW": 1.17, "HSE06-D3(BJ)": 1.1, "ωB97M-V": 1.41, "spread": "0.31 eV (27%)"}, "top_eV": {"r²SCAN+rVV10": 1.03, "rev-vdW-DF2": 1.02, "optB88-vdW": 1.03, "HSE06-D3(BJ)": 0.94, "ωB97M-V": 1.29, "spread": "0.35 eV (34%)"}, "reaction_energy_with_the_by_product_in_the_gas_eV": {"r²SCAN+rVV10": 1.98, "rev-vdW-DF2": 1.87, "optB88-vdW": 1.92, "HSE06-D3(BJ)": 1.58, "ωB97M-V": 1.69, "spread": "0.40 eV (20%)"}, "desorption_barrier_of_the_by_product_eV": {"r²SCAN+rVV10": 1.81, "rev-vdW-DF2": 1.64, "optB88-vdW": 1.67, "HSE06-D3(BJ)": 1.67, "ωB97M-V": 1.6, "spread": "0.21 eV (12%)"}, "vibrations": "calculated", "log10_prefactor_per_second_at_250_C": 10.7, "notes_on_the_results": {"doubts": ["An approximate top stands in for its transition state, so its rate is rough."]}}, "log10_rate_of_the_fastest_reaction_per_site_per_second": {"rev-vdW-DF2": [-14.7, -11.6, -8.6], "optB88-vdW": [-15.0, -12.1, -9.0], "HSE06-D3(BJ)": [-11.1, -8.8, -6.3], "ωB97M-V": [-13.1, -10.0, -7.5]}, "other_reactions": [{"equation": "H₂ → H* + H*", "doubts": ["Some of these results are doubtful; see the notes after them."], "r²SCAN+rVV10": {"top_eV": 1.52, "reaction_energy_eV": 1.02}, "notes_on_the_results": {"doubts": ["At 250 °C its product mostly falls back.", "Its reaction energy is that of a lower form of the product, to which no way was calculated."]}}], "notes_on_the_results": {"doubts": ["D3's coefficients for Mo switch near these structures, by a step of about 0.18 eV for each such atom, so HSE06-D3(BJ)'s values are less sure."]}}}, "co_reactant_on_what_the_precursor_leaves_at_250_C": {"oxidised Mo": {"the_fragment": "It's the product of Ru(chd)(CO)₃ → Ru(chd)(CO)₂* + CO. The fragment is taken as given. By r²SCAN+rVV10 at 250 °C and 10 Pa it forms at 10^-2.7 s⁻¹ for each site. That first reaction has doubts of its own. An atom that is called the face's may be the fragment's.", "cell": "1.46 nm², 124 atoms before the gas, 1×1 k-points and 540 eV", "doubts": ["Some of these results are doubtful; see the notes after them."], "whole_molecule": {"held_by": "no bond or hydrogen bond, going by distances", "shortest_distances_Å": {"its H to the face's H": 1.89}, "bader_charge_of_the_bound_molecule_e": 0.02, "binding_energy_eV": {"r²SCAN+rVV10": -0.07, "rev-vdW-DF2": -0.05, "optB88-vdW": -0.09, "HSE06-D3(BJ)": -0.1, "spread": "0.05 eV"}, "vibrations": "calculated", "desorption": {"log10_rate_constant_per_second": {"r²SCAN+rVV10": ["at once", "at once", "at once"], "rev-vdW-DF2": ["at once", "at once", "at once"], "optB88-vdW": ["at once", "at once", "at once"], "HSE06-D3(BJ)": ["at once", "at once", "at once"]}}}, "fastest_reaction_by_r²SCAN+rVV10_at_250_C": {"equation": "Ru(chd)(CO)₂* + H₂ → Ru(chd)(CO)₂(H₂), which leaves the face", "doubts": ["Some of these results are doubtful; see the notes after them."], "sort": "displacement of the whole fragment from the face", "reaction_energy_with_the_by_product_in_the_gas_eV": {"r²SCAN+rVV10": 1.19, "rev-vdW-DF2": 1.22, "optB88-vdW": 1.56, "HSE06-D3(BJ)": 0.93, "spread": "0.63 eV (53%)"}, "desorption_barrier_of_the_by_product_eV": {"r²SCAN+rVV10": 1.19, "rev-vdW-DF2": 0.82, "optB88-vdW": 1.27, "HSE06-D3(BJ)": 1.36, "spread": "0.54 eV (45%)"}, "vibrations": "calculated", "notes_on_the_results": {"doubts": ["No barrier was found on the path to its product.", "The total spin changes on its way, and that crossing wasn't calculated."]}}, "log10_rate_of_the_fastest_reaction_per_site_per_second": {"r²SCAN+rVV10": [-1.9, -2.0, -0.3], "rev-vdW-DF2": [-5.0, -2.3, -0.5], "optB88-vdW": [-6.3, -5.7, -3.3], "HSE06-D3(BJ)": [1.1, 0.9, 1.8], "spread": [7.4, 6.6, 5.1]}, "other_reactions": [{"equation": "Ru(chd)(CO)₂* + H₂ → RuH(CO)₂(chd·H)*", "r²SCAN+rVV10": {"top_eV": 0.46, "reaction_energy_eV": -0.48}, "notes_on_the_results": {"doubts": ["At 250 °C its product mostly falls back."]}}, {"equation": "Ru(chd)(CO)₂* + H₂ → RuH(chd)(CO)₂* + H*, with that H on an atom that held the fragment", "doubts": ["Some of these results are doubtful; see the notes after them."], "r²SCAN+rVV10": {"top_eV": 0.47, "reaction_energy_eV": -0.85}, "notes_on_the_results": {"doubts": ["At 250 °C its product mostly falls back.", "The total spin changes on its way, and that crossing wasn't calculated."]}}, {"equation": "Ru(chd)(CO)₂* + H₂ → Ru(chd)(CO)(H₂)* + CO", "doubts": ["Its top is the highest structure on the lowest way through all that DFT's search calculated, and may be no true saddle."], "r²SCAN+rVV10": {"top_eV": 1.27, "reaction_energy_with_the_by_product_in_the_gas_eV": 1.25}}], "notes_on_the_results": {"doubts": ["D3's coefficients for Mo switch near these structures, by a step of about 0.18 eV for each such atom, so HSE06-D3(BJ)'s values are less sure."]}}, "SiO₂": {"the_fragment": "It's the product of Ru(chd)(CO)₃ → Ru(chd)(CO)₂* + CO. The fragment is taken as given. By r²SCAN+rVV10 at 250 °C and 10 Pa it forms at 10^-9.3 s⁻¹ for each site. That first reaction has doubts of its own. An atom that is called the face's may be the fragment's.", "cell": "1.45 nm², 120 atoms before the gas, 1×1 k-points and 540 eV", "whole_molecule": {"held_by": "no bond or hydrogen bond, going by distances", "shortest_distances_Å": {"its H to the face's H": 2.26}, "bader_charge_of_the_bound_molecule_e": 0.0, "binding_energy_eV": {"r²SCAN+rVV10": -0.07, "rev-vdW-DF2": -0.02, "optB88-vdW": -0.06, "HSE06-D3(BJ)": -0.05, "spread": "0.05 eV"}, "vibrations": "calculated", "desorption": {"log10_rate_constant_per_second": {"r²SCAN+rVV10": ["at once", "at once", "at once"], "rev-vdW-DF2": ["at once", "at once", "at once"], "optB88-vdW": ["at once", "at once", "at once"], "HSE06-D3(BJ)": ["at once", "at once", "at once"]}}}, "fastest_reaction_by_r²SCAN+rVV10_at_250_C": {"equation": "Ru(chd)(CO)₂* + H₂ → Ru(chd)(CO)₂(H₂), which leaves the face", "doubts": ["Its top is the highest structure on the lowest way through all that DFT's search calculated, and may be no true saddle.", "Some of these results are doubtful; see the notes after them."], "sort": "displacement of the whole fragment from the face", "lengths_at_its_top_Å": {"Ru–O, parting": 2.81, "Ru–H, forming": 4.27}, "barrier_eV": {"r²SCAN+rVV10": 0.12, "rev-vdW-DF2": 0.05, "optB88-vdW": 0.05, "HSE06-D3(BJ)": 0.09, "spread": "0.07 eV (58%)"}, "top_eV": {"r²SCAN+rVV10": 0.05, "rev-vdW-DF2": 0.02, "optB88-vdW": -0.01, "HSE06-D3(BJ)": 0.04, "ωB97M-V": 0.11, "spread": "0.12 eV"}, "reaction_energy_with_the_by_product_in_the_gas_eV": {"r²SCAN+rVV10": 0.48, "rev-vdW-DF2": 0.43, "optB88-vdW": 0.81, "HSE06-D3(BJ)": 0.48, "ωB97M-V": 0.46, "spread": "0.38 eV (79%)"}, "desorption_barrier_of_the_by_product_eV": {"r²SCAN+rVV10": 1.04, "rev-vdW-DF2": 0.93, "optB88-vdW": 1.27, "HSE06-D3(BJ)": 1.14, "ωB97M-V": 1.02, "spread": "0.34 eV (33%)"}, "vibrations": "calculated and estimated", "log10_prefactor_per_second_at_250_C": 13.3, "notes_on_the_results": {"doubts": ["An approximate top stands in for its transition state, so its rate is rough.", "Its top has no imaginary vibration among the atoms that were moved, so it's very flat, or needs more of the face to move."]}}, "log10_rate_of_the_fastest_reaction_per_site_per_second": {"r²SCAN+rVV10": [3.3, 3.9, 4.2], "rev-vdW-DF2": [3.7, 4.2, 4.5], "optB88-vdW": [-0.7, 1.1, 2.3], "HSE06-D3(BJ)": [3.4, 3.9, 4.3], "spread": [4.4, 3.1, 2.2]}, "other_reactions": [{"equation": "Ru(chd)(CO)₂* + H₂ → RuH(CO)₂(chd·H)*, and then RuC₈H₁₀O₂ leaves to the gas", "doubts": ["Its top is the highest structure on the lowest way through all that DFT's search calculated, and may be no true saddle.", "Some of these results are doubtful; see the notes after them."], "r²SCAN+rVV10": {"top_eV": 0.05, "reaction_energy_with_the_by_product_in_the_gas_eV": 0.32}, "notes_on_the_results": {"doubts": ["A stretch of that way, between two like minima, has no located saddle, and a higher one may lie there.", "Its top has no imaginary vibration among the atoms that were moved, so it's very flat, or needs more of the face to move.", "Its by-product was taken away and the rest relaxed. A short scan of any bond that held it met nothing harder than the reaction itself, but no saddle was searched for, so the rate is an upper limit."]}}, {"equation": "Ru(chd)(CO)₂* + H₂ → Ru(chd)(CO)(H₂)* + CO", "doubts": ["Its top is the highest structure on the lowest way through all that DFT's search calculated, and may be no true saddle."], "r²SCAN+rVV10": {"top_eV": 1.33, "reaction_energy_with_the_by_product_in_the_gas_eV": 1.51}, "notes_on_the_results": {"doubts": ["At its path's end the fragment's metal has lost its last bond to the face, which the equation doesn't show."]}}]}}, "comparison": {"about": "These are calculated steps on ideal slabs, and no forecast of whether or where a film grows, even where the methods agree. A rule that we built on such steps called 22 of 50 published cases of selective deposition rightly (44%), where always saying “no selectivity” gets 25. What follows comes from the same states as the rates above. The precursor's uptake is how often an empty site gains it for at least a second. Where the bound molecule stays that long, every collision is assumed to count, less any that a calculated saddle before that state turns back. Otherwise it's the collisions times the chance of its likeliest reaction that leaves its central atom there. It has a range where a product can fall back or carry that atom off, or where the whole molecule, if it ignored its neighbours, would fill most sites but leaves within a second, as the further step that uses that state up takes a second or no time. Where r²SCAN+rVV10 has a by-product leave within that second, its calculated exit is the further step, and gives no range.", "log10_of_the_precursor's_uptake_on_oxidised Mo_over_that_on_SiO₂": {"r²SCAN+rVV10": ["-1.0 to 6.8", "-2.0 to 8.4", "-1.7 to 6.8"], "rev-vdW-DF2": ["-3.2 to 7.7", "-2.6 to 8.0", "-2.2 to 6.5"], "optB88-vdW": ["-1.5 to 6.9", "-1.3 to 7.2", "-1.1 to 5.8"], "HSE06-D3(BJ)": ["-1.4 to 9.4", "-3.6 to 8.3", "-3.3 to 6.8"], "spread": [2.6, 2.3, 2.2]}, "at_250_C": "By r²SCAN+rVV10, on oxidised Mo the precursor is taken up by reacting (Ru(chd)(CO)₃ → Ru(chd)(CO)₂* + CO), at very roughly 10^-3 s⁻¹, or at about 10^-1 s⁻¹ if the product of another path (O–H* + Ru(chd)(CO)₃ → O–Ru(CO)₃(chd·H)*), which can fall back, is used up at once. On oxidised Mo the top is no saddle, so the rate is rough. On oxidised Mo a reaction whose path wasn't found could be faster. On SiO₂ the precursor is taken up by reacting (Ru(chd)(CO)₃ → Ru(chd)(CO)₂* + CO), at about 10^-9 s⁻¹, or at very roughly 10^-1 s⁻¹ if the product of another path (O–H* + Ru(chd)(CO)₃ → O–Ru(CO)₃(chd·H)*), which can fall back, is used up at once. On SiO₂ that reaction may have an easier way than the one that is given, so the rate may be too low. Its calculated uptake is left undecided between the two by all 4 methods."}, "run_times": {"about": "Measured hours of all the calculations that this pair draws on, most of which other records share. A card is a GPU.", "programs": ["dft", "dft", "PET-MAD-S 1.6.0", "dft-python", "simple-dftd3 1.7"], "r²SCAN+rVV10": {"core_hours": 1709.77}, "rev-vdW-DF2": {"core_hours": 39.98}, "optB88-vdW": {"core_hours": 44.97}, "HSE06-D3(BJ)": {"core_hours": 227.8, "card_hours": 0.14}, "ωB97M-V": {"core_hours": 114.02, "card_hours": 0.29}, "searches, and other runs": {"core_hours": 398.94, "card_hours": 0.42}}}